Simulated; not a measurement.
{"formula": "Zr4Ni2H9", "space_group": "P-1", "property": "Bader charges", "method": {"name": "r²SCAN, with Bader's analysis of the density", "program": "our DFT code", "known_error": "In our tests on over 100 crystals, our DFT code's and VASP's mean charges of an element differed by 0.01 e in the median, and by about 0.3 e at most, in perchlorates, where our DFT code's match a calculation with all the electrons."}, "notes": ["Sites are numbered by element in the order of the structure's list, and are given only where an element's atoms differ by 0.05 e or more.", "A Bader charge is not an oxidation state: in a salt it's usually smaller, and in an alloy it also counts how the atoms share the space.", "Our own script averages the atoms' charges, and gives any maximum of the density on a bond between two like atoms of a non-metal or metalloid to those atoms.", "Electrons between the atoms, as in an electride, count as an atom's unless the density has a maximum there.", "The remaining notes are on the crystal's structure and ground state.", "A measured crystal that otherwise matches it is reported with a distortion to a lower symmetry, which the calculated one lacks."], "structure": {"cell": {"a": 5.576, "b": 5.587, "c": 8.828, "alpha": 81.97, "beta": 97.67, "gamma": 105.13}, "sites": [["Zr", "2i", 0.1654, 0.5043, 0.1605], ["Zr", "2i", 0.2494, 0.0757, 0.9211], ["Zr", "2i", 0.2488, 0.3966, 0.5789], ["Zr", "2i", 0.3214, 0.9838, 0.3338], ["Ni", "2i", 0.1527, 0.8487, 0.6528], ["Ni", "2i", 0.374, 0.6244, 0.8743], ["H", "2i", 0.0013, 0.2484, 0.9988], ["H", "2i", 0.005, 0.2422, 0.7497], ["H", "2i", 0.1202, 0.709, 0.4998], ["H", "2i", 0.1448, 0.249, 0.3556], ["H", "2i", 0.338, 0.2297, 0.1377], ["H", "2i", 0.3458, 0.0664, 0.5589], ["H", "2i", 0.3722, 0.6163, 0.3768], ["H", "2i", 0.3778, 0.8723, 0.1221], ["H", "2i", 0.4197, 0.4012, 0.7978]], "relaxed_in": "r²SCAN", "starting_structure": "a measured one, of the deuterated compound, from the Crystallography Open Database"}, "values": {"mean_charges_e": {"Zr": 1.71, "Ni": -0.58, "H": -0.63}, "charges_of_unlike_sites_e": {"Zr1": 1.75, "Zr2": 1.68, "Zr3": 1.69, "Zr4": 1.72, "H1": -0.7, "H2": -0.69, "H3": -0.59, "H4": -0.6, "H5": -0.59, "H6": -0.61, "H7": -0.68, "H8": -0.67, "H9": -0.57}, "mean_basin_volumes_Å3": {"Zr": 13.2, "Ni": 14.8, "H": 5.4}}, "ground_state": {"method": "r²SCAN", "program": "our DFT code", "energy_above_hull_meV_per_atom": 48, "magnetic_order": "none"}, "notes_on_the_results": {"notes": ["The remaining notes are on the crystal's structure and ground state.", "The crystal's relaxation began in space group P-1 with 60 atoms in the primitive cell, and ended within 0.03 Å of a smaller cell in that group."]}, "run_times": {"this_property": ["Our DFT code, r²SCAN single point with Bader charges (30 atoms, 360 k-points): 43 s on 16 vCPUs (AMD EPYC)."]}}